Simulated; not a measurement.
{"formula": "Tl3Ca2HgF9", "space_group": "P-3m1", "property": "Bader charges", "method": {"name": "r²SCAN, with Bader's analysis of the density", "program": "our DFT code", "known_error": "In our tests on over 100 crystals, our DFT code's and VASP's mean charges of an element differed by 0.01 e in the median, and by about 0.3 e at most, in perchlorates, where our DFT code's match a calculation with all the electrons."}, "notes": ["Sites are numbered by element in the order of the structure's list, and are given only where an element's atoms differ by 0.05 e or more.", "A Bader charge is not an oxidation state: in a salt it's usually smaller, and in an alloy it also counts how the atoms share the space.", "Our own script averages the atoms' charges, and gives any maximum of the density on a bond between two like atoms of a non-metal or metalloid to those atoms.", "The values leave out spin–orbit coupling.", "The remaining notes are on the crystal's structure and ground state.", "Without spin–orbit coupling, the gap in r²SCAN of a halide of Tl or Pb is typically about 10% too narrow.", "With spin–orbit coupling a gap in r²SCAN is usually too narrow, so it needn't be nearer the real one than the gap without."], "structure": {"cell": {"a": 6.331, "c": 7.741}, "sites": [["Tl", "1a", 0, 0, 0], ["Tl", "2d", "1/3", "2/3", 0.3597], ["Ca", "2d", "1/3", "2/3", 0.8417], ["Hg", "1b", 0, 0, 0.5], ["F", "3e", 0.5, 0, 0], ["F", "6i", 0.1727, 0.8273, 0.6643]], "relaxed_in": "r²SCAN", "starting_structure": "a calculated one from the Alexandria database"}, "values": {"mean_charges_e": {"Tl": 0.88, "Ca": 1.66, "Hg": 1.32, "F": -0.81}, "charges_of_unlike_sites_e": {"F1": -0.84, "F2": -0.79}, "mean_basin_volumes_Å3": {"Tl": 29.8, "Ca": 11.1, "Hg": 17.1, "F": 15.5}}, "ground_state": {"method": "r²SCAN", "program": "our DFT code", "energy_above_hull_meV_per_atom": 54, "magnetic_order": "none"}, "run_times": {"this_property": ["Our DFT code, r²SCAN single point with Bader charges (15 atoms, 144 k-points): 26 s on 4 vCPUs (Intel Xeon)."]}}